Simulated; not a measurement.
{"formula": "ZnGa5Al6", "space_group": "C2/m", "property": "Bader charges", "method": {"name": "r²SCAN, with Bader's analysis of the density", "program": "our DFT code", "known_error": "In our tests on over 100 crystals, our DFT code's and VASP's mean charges of an element differed by 0.01 e in the median, and by about 0.3 e at most, in perchlorates, where our DFT code's match a calculation with all the electrons."}, "notes": ["A Bader charge is not an oxidation state: in a salt it's usually smaller, and in an alloy it also counts how the atoms share the space.", "Our own script averages the atoms' charges, and gives any maximum of the density on a bond between two like atoms of a non-metal or metalloid to those atoms.", "Electrons between the atoms, as in an electride, count as an atom's unless the density has a maximum there."], "values": {"mean_charges_e": {"Zn": -0.24, "Ga": -0.45, "Al": 0.42}, "mean_basin_volumes_Å3": {"Zn": 16.0, "Ga": 18.5, "Al": 14.5}}, "structure": {"cell": {"a": 9.367, "b": 8.636, "c": 4.92, "beta": 100.51}, "sites": [["Zn", "2a", 0, 0, 0], ["Ga", "2d", 0, 0.5, 0.5], ["Ga", "4g", 0, 0.3296, 0], ["Ga", "4h", 0, 0.1632, 0.5], ["Al", "4i", 0.2501, 0, 0.7549], ["Al", "8j", 0.2485, 0.1653, 0.2513]], "relaxed_in": "r²SCAN", "starting_structure": "a calculated one from the Alexandria database"}, "ground_state": {"method": "r²SCAN", "program": "our DFT code", "energy_above_hull_meV_per_atom": 82, "magnetic_order": "none"}, "run_times": {"this_property": ["Our DFT code, r²SCAN single point with Bader charges (12 atoms, 500 k-points): 14 s on 16 vCPUs (AMD EPYC)."]}}